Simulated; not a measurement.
{"formula": "MgHg3Te4", "space_group": "P-43m", "property": "point defect", "of": {"defect": "La on Hg's site"}, "method": {"name": "DD-RSH-CAM supercell at one k-point, with the atoms held where r²SCAN+rVV10 left them after a search in PBEsol, and corrected for its size", "program": "VASP 6.6.1, with our DFT code for the band gap and the permittivities, and pydefect 0.10.1 for the correction", "known_error": "Seventeen donors' levels were 0.19 eV from measured ones on average, but the six deeper than 0.1 eV were 0.4 off and the worst 1.7."}, "notes": ["Those differ slightly, which adds to the error of any difference between the runs, and can by itself fail a check.", "Charges from +1 to −1 were calculated, in a supercell of 48 atoms whose images lie 11.3 Å apart. There, at one mean-value k-point, away from Γ, VASP relaxed eleven defect structures with PBEsol, and then, with r²SCAN+rVV10, the best at each charge that the defect held. A relaxation stops, often at its first step in the second functional, once it is predicted to gain under 4 meV more in the first or 8 meV in the second, and that gain is counted. One that runs out of steps may have up to 50 meV left. The size correction (after Kumagai and Oba) uses a static permittivity of 16.8, from our DFT code's perturbation theory with r²SCAN. That functional gives this crystal a direct gap of only 0.40 eV, so the permittivity is a rough one, from a coarse k-mesh that avoids the points of high symmetry.", "VASP then ran DD-RSH-CAM on two of the defect's structures and on the perfect cell, with the atoms held. Those are the states that were stable in r²SCAN or might become so, with any other spin that lay lowest in PBEsol but that neither of the two could hold, and the hybrid hasn't tested any other charge. The valence-band top is the perfect cell's highest level, moved by r²SCAN's step from its k-point to the true top, and the gap of 1.0 eV is DD-RSH-CAM's by our DFT code. These values leave out spin–orbit coupling, which narrows the ground state's gap by 0.24 eV. DD-RSH-CAM's share of exact exchange falls from 100% at short range to 9% at long range, which is the inverse of the crystal's electronic permittivity, and is half way between at 0.4 Å.", "Where La has a partly filled d or f shell, its levels are less sure, since its structures and spins come from semilocal functionals, and a hybrid too can misplace such a shell.", "A shallow level's depth isn't the hybrid's own, since the model takes its mass and permittivity from the study in r²SCAN.", "The remaining notes are on the crystal's structure and ground state.", "The ground state's two gaps alone don't show whether spin–orbit coupling has inverted the bands.", "With spin–orbit coupling a gap in r²SCAN+rVV10 is usually too narrow, unless the bands are inverted, so it needn't be nearer the real one than the gap without."], "caution": "Some of these results are doubtful; see the notes after them.", "structure": {"cell": {"a": 6.504}, "sites": [["Mg", "1a", 0, 0, 0], ["Hg", "3c", 0, 0.5, 0.5], ["Te", "4e", 0.2473, 0.2473, 0.2473]], "relaxed_in": "r²SCAN+rVV10", "starting_structure": "a calculated one, made by putting other elements into a structure from the Materials Project or the Crystallography Open Database and relaxing it with the learned potential PET-OMat"}, "values": {"host_band_gap_eV": 1.01, "stable_charges": [1, 0], "transition_levels": [{"charges": "+1/0", "above_valence_band_eV": 1.01, "below_conduction_band_eV": 0.0, "kind": "shallow donor"}]}, "ground_state": {"method": "r²SCAN+rVV10", "program": "our DFT code", "energy_above_hull_meV_per_atom": 13, "magnetic_order": "none"}, "notes_on_the_results": {"notes": ["As the Fermi level rises through the gap, the defect's charge goes from +1 to 0. (+1/0) is shallow: no deeper state of its electron was found, and a hydrogen-like model with a calculated band mass of 0.07 free-electron masses binds it by under 0.01 eV. No negative state was found to be stable in the gap.", "Counting from the valence-band top, the study from r²SCAN+rVV10's energies, in HSE06's gap of 0.8 eV, has (+1/0) shallow, under 0.01 eV from the conduction-band bottom by a hydrogen-like model.", "At a charge of +1, it has 6 Te at 3.10 to 3.46 Å, 2 Hg at 3.39 Å and 1 Mg at 3.48 Å, where Hg had 4 Te at 2.83 Å (of which 1 Te is now 4.62 Å away), and lies 2.3 Å off the site.", "At a charge of +1 it has moved so far that it is really an interstitial beside a vacancy. Only the nearest neighbours are listed, so longer bonds may be left out.", "Another form of this crystal is 1 meV per atom lower, so this one may be unstable to a distortion that this supercell can't hold.", "The remaining notes are on the crystal's structure and ground state.", "In r²SCAN+rVV10, a gap as narrow as this crystal's is often half the real one, or less."]}, "run_times": {"this_property": ["Our DFT code, r²SCAN DFPT permittivity and Born charges with their ground state (8 atoms, 128 k-points, further k-points of its own for the field's response): 3.0 min on 4 vCPUs (Intel Xeon Platinum 8488C).", "Our DFT code, RPA@r²SCAN dielectric matrix at one q-point with its ground state (8 atoms, 4 k-points, 1,148 empty bands, 150 eV screening cutoff): 23 s on 16 vCPUs (AMD EPYC).", "Our DFT code, DD-RSH-CAM single point (8 atoms, 54 k-points): 50 s on 16 vCPUs (AMD EPYC).", "Our DFT code, DD-RSH-CAM's screened stand-in single point with band energies (8 atoms, 54 k-points, bands at 1 k-point): 62 s on 16 vCPUs (AMD EPYC).", "Our DFT code, r²SCAN single point, 2 runs (8 atoms): 5 s (32 k-points) and 10 s (128 k-points) on 4 vCPUs (Intel Xeon 6975P-C).", "Our DFT code, r²SCAN single point with band energies, 3 runs (8 atoms, 5×5×5 k-mesh): from 7 s (bands at 4 k-points) to 26 s (bands at 36 k-points) on 4 vCPUs, summing to 45 s.", "Our DFT code, HSE06 single point with band energies (8 atoms, 54 k-points, bands at 1 k-point): 41 s on 16 vCPUs (AMD EPYC).", "Our DFT code, r²SCAN DFPT permittivity and Born charges with their ground state (8 atoms, 32 k-points): 5.0 min on 4 vCPUs (Intel Xeon 6975P-C).", "Our DFT code, r²SCAN DFPT Γ-point phonons with their ground state (8 atoms, 32 k-points): 13 min on 4 vCPUs (Intel Xeon 6975P-C).", "pydefect, finite-size charge corrections, 12 runs: 2 to 4 s each on 4 vCPUs (AMD EPYC), summing to 34 s.", "Its runs, timed or not, include those on the perfect crystal, and the semilocal search for the defect's structures."]}}